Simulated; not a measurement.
{"formula": "Sc3Ti2Zn3", "space_group": "Immm", "property": "relaxed structure and formation energy", "method": {"name": "r²SCAN", "program": "dft", "known_error": "On alloys and other crystals with few anions or none in our tests, it missed measured formation enthalpies by 0.05 eV per atom and volumes by 1.5% on average. Its competing phases and elements may have used any of our builds. Put on one zero, their energies agreed within 0.13 meV per atom in nine of ten, but about one magnetic run in fifty ended in another state."}, "notes": ["A learned potential took the relaxation's first steps, and DFT finished it. No distortion of lower symmetry was looked for, except any that an order of spins or orbitals brings, so the crystal may be unstable against one.", "The hull is built from a list of measured and predicted phases of these elements, in the same method. Most of those were relaxed by a learned potential and then loosely by DFT, which in a few left the potential's cell as it was.", "In our tests the cohesive energies of 22 transition metals missed by 0.4 eV per atom on average, and a compound carries its elements' errors in proportion.", "The states at the Fermi level are averaged over about 0.1 eV.", "A label such as Sc1 counts that element's sites, in the structure's order.", "The formation energy is relative to hcp Sc (ferromagnetic in r²SCAN, unlike the real metal; the moments lower that metal by about 40 meV per Sc atom), ω-Ti (lower in r²SCAN than its usual form) and hcp Zn.", "Our list of phases has no other structure of this formula, so none was compared.", "r²SCAN can give a metal moments that are too large, or that the real one lacks, and can choose the wrong order."], "caution": "Some of these results are doubtful; see the notes after them.", "values": {"formation_energy_eV_per_atom": -0.246, "energy_above_hull_meV_per_atom": 60, "cohesive_energy_eV_per_atom": 3.48, "band_gap_eV": 0.0, "states_at_fermi_level_per_eV_per_atom": 0.83, "unenhanced_sommerfeld_coefficient_mJ_per_K2_per_mol_of_atoms": 1.96, "density_g_per_cm3": 4.84, "volume_Å3_per_atom": 18.29, "magnetic_order": "antiferromagnetic", "kind_of_order_is_decided_in_this_method": true, "net_moment_μB_per_formula_unit": 0.0, "dimensions_of_bonding": 3, "is_polar": false, "nearest_neighbours_Å": {"Ti–Zn": 2.73, "Sc–Zn": 2.84}, "neighbours": {"Sc1": "8 Zn (4 at 2.84 and 4 at 2.87 Å) and 6 Sc (2 at 3.25 and 4 at 3.37 Å)", "Sc2": "6 Zn (4 at 2.84 and 2 at 2.93 Å), 4 Ti (2 at 3.11 and 2 at 3.15 Å) and 4 Sc (2 at 3.25 and 2 at 3.37 Å)", "Ti": "2 Zn at 2.73 Å, 6 Ti (4 at 2.89 and 2 at 3.25 Å) and 4 Sc (2 at 3.11 and 2 at 3.15 Å)", "Zn1": "8 Sc (4 at 2.84 and 4 at 2.93 Å) and 6 Zn (2 at 3.25 and 4 at 3.32 Å)", "Zn2": "2 Ti at 2.73 Å, 6 Sc (4 at 2.84 and 2 at 2.87 Å) and 4 Zn (2 at 3.25 and 2 at 3.32 Å)"}, "lowest_mixture_of_other_formulas": [{"formula": "ScZn", "space_group": "Pm-3m", "share_of_atoms": 0.75, "formation_energy_eV_per_atom": -0.407, "structure_is_from": "the Materials Project"}, {"formula": "Ti", "share_of_atoms": 0.25}], "energy_above_that_mixture_meV_per_atom": 60}, "structure": {"cell": {"a": 3.251, "b": 4.662, "c": 19.304}, "sites": [["Sc", "2a", 0, 0, 0], ["Sc", "4j", 0.5, 0, 0.3737], ["Ti", "4i", 0, 0, 0.2361], ["Zn", "2c", 0.5, 0.5, 0], ["Zn", "4j", 0.5, 0, 0.1224]], "relaxed_in": "r²SCAN", "before_relaxation": {"source": "a calculated one from the Alexandria database", "space_group": "Immm", "cell": {"a": 3.214, "b": 4.697, "c": 19.492}, "sites": [["Sc", "2a", 0, 0, 0], ["Sc", "4j", 0.5, 0, 0.3714], ["Ti", "4i", 0, 0, 0.235], ["Zn", "2c", 0.5, 0.5, 0], ["Zn", "4j", 0.5, 0, 0.1206]]}}, "notes_on_the_results": {"notes": ["In its magnetic order, a distortion strains the crystal by up to 0.2% and shifts atoms by up to 0.02 Å, which is averaged out in the structure that is given."]}, "run_times": {"relaxation_and_ground_state": ["The learned potential PET-MAD, first guess at the structure, which DFT may not use (8 atoms): 9 s on 4 vCPUs (Intel Xeon).", "r²SCAN single point, 6 runs (8 atoms): from 10 s (64 k-points, spin-polarised) to 24 s (400 k-points, spin-polarised, light settings) on 4 vCPUs (AMD EPYC), summing to 1.7 min.", "r²SCAN single point, 20 runs (spin-polarised): from 11 s (8 atoms, 784 k-points) to 69 s (16 atoms, 392 k-points) on 16 vCPUs (AMD EPYC), summing to 8.9 min.", "r²SCAN relaxation, 7 runs: from 9 s (8 atoms, 336 k-points, 7 steps) to 83 s (16 atoms, 392 k-points, spin-polarised, 4 steps) on 16 vCPUs (AMD EPYC), summing to 4.9 min.", "r²SCAN single point (8 atoms, 288 k-points, spin-polarised, light settings): 1.7 min on 4 vCPUs (AMD EPYC).", "r²SCAN single point (32 atoms, 120 k-points, spin-polarised, light settings): 72 s on 16 vCPUs (AMD EPYC).", "r²SCAN relaxation (8 atoms, 336 k-points, spin-polarised, 9 steps): 4.8 min on 16 vCPUs (AMD EPYC).", "r²SCAN single point with band energies (16 atoms, 392 k-points, bands at 236 k-points, spin-polarised): 62 s on 16 vCPUs (AMD EPYC).", "Together these used 5.8 vCPU-hours."]}}